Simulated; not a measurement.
{"formula": "Re", "space_group": "P6_3/mmc", "property": "relaxed structure and ground state", "method": {"name": "MS2", "program": "VASP 6.6.1", "in_general": "The crystal is relaxed with density functional theory in VASP, a plane-wave PAW code, using MS2, a meta-GGA functional, with spin. DFT starts from a learned potential's guess (PET-MAD or PET-OMat) where that lies near the starting structure, and from the starting structure too where the guess goes far. A few collinear magnetic orders are tried wherever a moment survives, and the relaxation keeps the starting symmetry unless such an order lowers it. All this is at 0 K, for perfectly ordered crystals, without zero-point energy, spin–orbit coupling, a Hubbard U or long-range dispersion forces. VASP gives the energies, forces and stresses, and our own optimiser moves the atoms and the cell, with the stress corrected for the finite cutoff. In our tests, runs on one structure settled in states up to 0.17 eV per atom apart, and volumes were up to 8% too small."}, "values": {"volume_Å3_per_atom": 14.46, "density_g_per_cm3": 21.39, "formation_energy_eV_per_atom": 0.0, "band_gap_eV": 0.0, "magnetic_order": "none"}, "structure": {"cell": {"a": 2.745, "c": 4.432}, "sites": [["Re", "2c", "1/3", "2/3", 0.25]], "relaxed_in": "MS2", "starting_structure": "a measured one from the Crystallography Open Database", "before_relaxation": {"space_group": "P6_3/mmc", "cell": {"a": 2.761, "c": 4.458}, "sites": [["Re", "2c", "1/3", "2/3", 0.25]]}}, "measured": ["Measured at an unlisted temperature: a = 2.761 Å and c = 4.458 Å (Wyckoff, Crystal Structures, volume 1, 1963; COD 9008512). The relaxed volume is 1.7% smaller."], "notes_on_the_results": {"notes": ["Relaxed Re: space group P6_3/mmc, 2 atoms in the primitive cell, 14.46 Å³ per atom, 21.39 g/cm³", "Neighbours: Re has 12 Re (6 at 2.72 and 6 at 2.74 Å) [anticuboctahedron].", "Formation energy: 0.000 eV per atom, from hcp Re (space group P6_3/mmc).", "Magnetism: no moments. No lower state came from starting with parallel spins.", "Band gap (MS2): none, so it is a metal. The density of states at the Fermi level, averaged over about 0.1 eV, is 0.78 per eV per atom."]}, "run_times": {"this_calculation": ["VASP, MS2 single point, 3 runs (2 atoms, light settings): from 22 s (1,764 k-points) to 59 s (1,764 k-points, spin-polarised) on 4 vCPUs (AMD EPYC), summing to 1.9 min.", "The learned potential PET-OMat, finite-difference Hessian to precondition DFT's relaxation, 2 runs (2 atoms): 9 to 11 s each on 4 vCPUs (AMD EPYC).", "VASP, MS2 relaxation (2 atoms, 2,025 k-points, 3 steps): 1.8 min on 4 vCPUs (AMD EPYC).", "VASP, MS2 relaxation (2 atoms, 4,332 k-points, 2 steps): 57 s on 16 vCPUs (AMD EPYC).", "VASP, MS2 single point with band energies (2 atoms, 1,764 k-points, bands at 300 k-points): 90 s on 4 vCPUs (AMD EPYC).", "Together these used 37 vCPU-minutes."]}}